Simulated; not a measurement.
{"formula": "Nb4MoS10", "space_group": "R3m", "property": "relaxed structure and formation energy", "method": {"name": "r²SCAN+rVV10", "program": "dft", "known_error": "On layered crystals in our tests, it missed measured formation enthalpies by 0.08 eV per atom and volumes by 1.9% on average. Its competing phases and elements may have used any of our builds. Put on one zero, their energies agreed within 0.13 meV per atom in nine of ten, but about one magnetic run in fifty ended in another state."}, "notes": ["The hull is built from a list of measured and predicted phases of these elements, in the same method. Most of those were relaxed by a learned potential and then loosely by DFT, which in a few left the potential's cell as it was.", "In our tests the cohesive energies of 22 transition metals missed by 0.4 eV per atom on average, and a compound carries its elements' errors in proportion.", "The states at the Fermi level are averaged over about 0.1 eV.", "A label such as Nb1 counts that element's sites, in the structure's order.", "The formation energy is relative to bcc Nb, bcc Mo and orthorhombic S₈.", "Our list of phases has no other structure of this formula, so none was compared.", "r²SCAN+rVV10 can give a metal moments that are too large, or that the real one lacks, and can choose the wrong order."], "caution": "Some of these results are doubtful; see the notes after them.", "structure": {"cell": {"a": 3.31, "c": 91.705}, "sites": [["Nb", "3a", 0, 0, 0], ["Nb", "3a", 0, 0, 0.2009], ["Nb", "3a", 0, 0, 0.4003], ["Nb", "3a", 0, 0, 0.8006], ["Mo", "3a", 0, 0, 0.6004], ["S", "3a", 0, 0, 0.1168], ["S", "3a", 0, 0, 0.1511], ["S", "3a", 0, 0, 0.3162], ["S", "3a", 0, 0, 0.3504], ["S", "3a", 0, 0, 0.5172], ["S", "3a", 0, 0, 0.5514], ["S", "3a", 0, 0, 0.7165], ["S", "3a", 0, 0, 0.7507], ["S", "3a", 0, 0, 0.9172], ["S", "3a", 0, 0, 0.9502]], "relaxed_in": "r²SCAN+rVV10", "before_relaxation": {"source": "a calculated one, made by putting other elements into a structure from the Materials Project or the Crystallography Open Database and relaxing it with the learned potential PET-OMat", "space_group": "R3m", "cell": {"a": 3.324, "c": 101.316}, "sites": [["Nb", "3a", 0, 0, 0], ["Nb", "3a", 0, 0, 0.1966], ["Nb", "3a", 0, 0, 0.3984], ["Nb", "3a", 0, 0, 0.7978], ["Mo", "3a", 0, 0, 0.5975], ["S", "3a", 0, 0, 0.1155], ["S", "3a", 0, 0, 0.1466], ["S", "3a", 0, 0, 0.3177], ["S", "3a", 0, 0, 0.3489], ["S", "3a", 0, 0, 0.5144], ["S", "3a", 0, 0, 0.5455], ["S", "3a", 0, 0, 0.7161], ["S", "3a", 0, 0, 0.7473], ["S", "3a", 0, 0, 0.9158], ["S", "3a", 0, 0, 0.9458]]}}, "values": {"formation_energy_eV_per_atom": -1.164, "energy_above_hull_meV_per_atom": 15, "cohesive_energy_eV_per_atom": 5.42, "band_gap_eV": 0.0, "states_at_fermi_level_per_eV_per_atom": 0.44, "unenhanced_sommerfeld_coefficient_mJ_per_K2_per_mol_of_atoms": 1.04, "density_g_per_cm3": 4.51, "volume_Å3_per_atom": 19.34, "magnetic_order": "ferromagnetic", "kind_of_order_is_decided_in_this_method": false, "net_moment_μB_per_formula_unit": 3.28, "dimensions_of_bonding": 2, "is_polar": true, "nearest_neighbours_Å": {"Mo–S": 2.44, "Nb–S": 2.47}, "neighbours": {"Nb1, Nb2, Nb3 and Nb4": "6 S at 2.47 to 2.48 Å and 6 Nb at 3.31 Å [NbS₆ trigonal prism]", "Mo": "6 S at 2.44 Å and 6 Mo at 3.31 Å [MoS₆ trigonal prism]", "S1, S2, S3, S4, S5, S6, S7 and S8": "3 Nb at 2.47 to 2.48 Å", "S9 and S10": "3 Mo at 2.44 Å"}, "lowest_mixture_of_other_formulas": [{"formula": "NbS2", "space_group": "P6_3/mmc", "share_of_atoms": 0.8, "formation_energy_eV_per_atom": -1.225, "structure_is_from": "the Materials Project"}, {"formula": "MoS2", "space_group": "P6_3/mmc", "share_of_atoms": 0.2, "formation_energy_eV_per_atom": -0.991, "structure_is_from": "the Materials Project"}], "energy_above_that_mixture_meV_per_atom": 15}, "notes_on_the_results": {"notes": ["DFT reaches this structure both by itself and after a learned potential has taken the relaxation's first steps. No distortion of lower symmetry was looked for, except any that an order of spins or orbitals brings, so the crystal may be unstable against one.", "Another state ties with parallel spins, which are shown by convention.", "The crystal's relaxation moved far from the starting structure.", "Through its 6 S, each Nb shares edges with 6 Nb. Through its 6 S, Mo shares edges with 6 Mo.", "The strongest bonds, judged by their lengths, form layers, and the shortest contact between those is S–S at 3.54 Å.", "The magnetic order is undecided, since the lowest states are too close to rank with confidence."]}, "run_times": {"relaxation_and_ground_state": ["The learned potential PET-MAD, first guess at the structure, which DFT may not use (15 atoms): 13 s on 4 vCPUs (AMD EPYC).", "r²SCAN+rVV10 single point, 3 runs (15 atoms): from 12 s (121 k-points, light settings) to 32 s (49 k-points, spin-polarised) on 4 vCPUs (AMD EPYC), summing to 62 s.", "r²SCAN+rVV10 single point, 42 runs (spin-polarised, light settings): from 7 s (15 atoms, 121 k-points) to 87 s (30 atoms, 196 k-points) on 16 vCPUs, summing to 26 min.", "r²SCAN+rVV10 relaxation, 7 runs (spin-polarised): from 12 s (15 atoms, 64 k-points, 2 steps) to 44 s (30 atoms, 256 k-points, 2 steps) on 16 vCPUs (AMD EPYC), summing to 3.4 min.", "r²SCAN+rVV10 single point with band energies (15 atoms, 512 k-points, bands at 88 k-points, spin-polarised): 37 s on 16 vCPUs (AMD EPYC).", "Together these used 8.2 vCPU-hours."]}}